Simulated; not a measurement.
{"formula": "Cd2TeSe", "space_group": "I-42d", "property": "point defect", "of": {"defect": "Li on Cd's site"}, "method": {"name": "HSE06 supercell at one k-point, with the atoms held where r²SCAN+rVV10 left them after a search in PBEsol, and corrected for its size", "program": "VASP 6.6.1, with our DFT code for the band gap and the permittivities, and pydefect 0.10.1 for the correction", "known_error": "Only two deep acceptors' levels were checked, which were 0.06 and 0.13 eV deeper than measured."}, "notes": ["Charges from +1 to −1 were calculated, in a supercell of 48 atoms whose images lie 11.8 Å apart. There, at one mean-value k-point, away from Γ, VASP relaxed eight defect structures with PBEsol, and then, with r²SCAN+rVV10, the best at each charge that the defect held. A relaxation stops, often at its first step in the second functional, once it is predicted to gain under 4 meV more in the first or 8 meV in the second, and that gain is counted. One that runs out of steps may have up to 50 meV left. The size correction (after Kumagai and Oba) uses a static permittivity of 10.3.", "Only the nearest neighbours are listed, so longer bonds may be left out.", "A shallow level's depth isn't the hybrid's own, since the model takes its mass and permittivity from the study in r²SCAN.", "The remaining notes are on the crystal's structure and ground state.", "Without spin–orbit coupling, a narrow gap in r²SCAN+rVV10 of a compound of Sb, Te, Hg or Tl can be too wide as well as too narrow.", "With spin–orbit coupling a gap in r²SCAN+rVV10 is usually too narrow, so it needn't be nearer the real one than the gap without."], "caution": "Some of these results are doubtful; see the notes after them.", "values": {"host_band_gap_eV": 1.47, "stable_charges": [0, -1], "transition_levels": [{"charges": "0/-1", "above_valence_band_eV": 0.05, "below_conduction_band_eV": 1.42, "kind": "shallow acceptor"}]}, "structure": {"cell": {"a": 6.308, "c": 12.609}, "sites": [["Cd", "8d", 0.2721, 0.25, 0.125], ["Te", "4a", 0, 0, 0], ["Se", "4b", 0, 0, 0.5]], "relaxed_in": "r²SCAN+rVV10", "starting_structure": "a calculated one from the Alexandria database"}, "ground_state": {"method": "r²SCAN+rVV10", "program": "our DFT code", "energy_above_hull_meV_per_atom": 7, "magnetic_order": "none"}, "notes_on_the_results": {"notes": ["VASP then ran HSE06 on two of the defect's structures and on the perfect cell, with the atoms held. Those are the states that were stable in r²SCAN or might become so, and the hybrid hasn't tested any other charge. The valence-band top is the perfect cell's highest level, moved by r²SCAN's step from its k-point to the true top, and the gap of 1.5 eV is HSE06's by our DFT code. These values leave out spin–orbit coupling, which narrows the ground state's gap by 0.19 eV.", "As the Fermi level rises through the gap, the defect's charge goes from 0 to −1. (0/−1) is shallow: no deeper state of its hole was found, and a hydrogen-like model with a calculated band mass of 0.41 free-electron masses binds it by roughly 0.052 eV. No positive state was found to be stable in the gap.", "Counting from the valence-band top, the study from r²SCAN+rVV10's energies, in the same gap, has (0/−1) shallow, about 0.052 eV from the valence-band top by a hydrogen-like model.", "At a charge of −1, it has 2 Se at 2.53 Å and 2 Te at 2.75 Å, where Cd had 2 Se at 2.65 Å and 2 Te at 2.81 Å.", "In HSE06 some of the charge is in a band at a charge of 0, so that state is left out.", "These further numbers aren't settled. A state at a charge of 0 isn't counted, since some of the charge is in a band. If it is counted, then by HSE06's own states, at 0 and −1, (0/−1) lies 0.13 eV above the valence-band top. The energy of so spread a hole depends on the cell. At its one k-point, the perfect crystal's highest filled level lies 0.14 eV below the valence-band top, and the hole gains up to 0.09 eV by exchange with itself."]}, "run_times": {"this_property": ["Our DFT code, r²SCAN single point, 2 runs (8 atoms): 8 s (36 k-points) and 12 s (147 k-points) on 4 vCPUs (AMD EPYC).", "Our DFT code, r²SCAN single point with band energies, 3 runs (8 atoms): from 8 s (75 k-points, bands at 4 k-points) to 13 s (36 k-points, bands at 39 k-points) on 4 vCPUs (AMD EPYC), summing to 30 s.", "Our DFT code, HSE06 single point (8 atoms, 75 k-points): 37 s on 16 vCPUs (AMD EPYC).", "Our DFT code, r²SCAN DFPT Γ-point phonons, permittivity and Born charges with their ground state (8 atoms, 5×5×5 k-mesh, 7×7×7 k-mesh for the density and further k-points of its own for the field's response): 2.1 min on 16 vCPUs (AMD EPYC).", "pydefect, finite-size charge corrections, 8 runs: 2 to 4 s each on 4 vCPUs, summing to 20 s.", "Its runs, timed or not, include those on the perfect crystal, and the semilocal search for the defect's structures."]}}